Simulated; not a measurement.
{"formula": "HfNiSn", "space_group": "F-43m", "property": "relaxed structure and ground state", "method": {"name": "rVV10", "program": "VASP 6.6.1", "in_general": "The crystal is relaxed with density functional theory in VASP, a plane-wave PAW code, using rVV10, a nonlocal van der Waals functional, with spin. DFT starts from a learned potential's guess (PET-MAD or PET-OMat) where that lies near the starting structure, and from the starting structure too where the guess goes far. A few collinear magnetic orders are tried wherever a moment survives, and the relaxation keeps the starting symmetry unless such an order lowers it. All this is at 0 K, for perfectly ordered crystals, without zero-point energy, spin–orbit coupling or a Hubbard U. VASP gives the energies, forces and stresses, and our own optimiser moves the atoms and the cell, with the stress corrected for the finite cutoff."}, "values": {"volume_Å3_per_atom": 19.44, "density_g_per_cm3": 10.13, "formation_energy_eV_per_atom": -0.569, "band_gap_eV": 0.4, "least_direct_gap_eV": 1.13, "magnetic_order": "none"}, "structure": {"cell": {"a": 6.156}, "sites": [["Hf", "4a", 0, 0, 0], ["Ni", "4c", 0.25, 0.25, 0.25], ["Sn", "4b", 0.5, 0.5, 0.5]], "relaxed_in": "rVV10", "starting_structure": "a calculated one from the Materials Project", "before_relaxation": {"space_group": "F-43m", "cell": {"a": 6.069}, "sites": [["Hf", "4a", 0, 0, 0], ["Ni", "4c", 0.25, 0.25, 0.25], ["Sn", "4b", 0.5, 0.5, 0.5]]}}, "notes_on_the_results": {"notes": ["Relaxed HfNiSn: space group F-43m, 3 atoms in the primitive cell, 19.44 Å³ per atom, 10.13 g/cm³", "Neighbours: Hf has 4 Ni at 2.67 Å and 6 Sn at 3.08 Å. Ni has 4 Hf at 2.67 Å and 4 Sn at 2.67 Å. Sn has 4 Ni at 2.67 Å and 6 Hf at 3.08 Å.", "Formation energy: −0.569 eV per atom, from hcp Hf (space group P6_3/mmc), ferromagnetic fcc Ni (space group Fm-3m) and grey Sn (space group Fd-3m).", "Magnetism: no moments survive from a start with parallel spins.", "Band gap (rVV10): 0.40 eV, indirect, from Γ to X. The least direct gap is 1.13 eV, at X."]}, "run_times": {"this_calculation": ["VASP, rVV10 single point, 5 runs (3 atoms): from 21 s (5×5×5 k-mesh, light settings) to 41 s (5×5×5 k-mesh, spin-polarised, light settings) on 16 vCPUs, summing to 2.4 min.", "The learned potential PET-OMat, finite-difference Hessian to precondition DFT's relaxation (3 atoms): 10 s on 4 vCPUs (AMD EPYC).", "VASP, rVV10 relaxation (3 atoms, 6×6×6 k-mesh, 3 steps): 67 s on 16 vCPUs (Intel Xeon).", "VASP, rVV10 single point with band energies (3 atoms, 7×7×7 k-mesh, bands at 96 k-points): 54 s on 16 vCPUs (Intel Xeon).", "Together these used 71 vCPU-minutes."]}}